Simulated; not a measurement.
{"formula": "Pd3Pt2Sb", "space_group": "Cmmm", "property": "relaxed structure and formation energy", "method": {"name": "r²SCAN", "program": "our DFT code", "known_error": "On alloys and other crystals with few anions or none in our tests, it missed measured formation enthalpies by 0.05 eV per atom and volumes by 1.5% on average. Its competing phases and elements may have used any of our builds. Put on one zero, their energies agreed within 0.13 meV per atom in nine of ten, but about one magnetic run in fifty ended in another state."}, "notes": ["A learned potential took the relaxation's first steps, and DFT finished it. No distortion of lower symmetry was looked for, except any that an order of spins or orbitals brings, so the crystal may be unstable against one.", "The values with spin–orbit coupling rest on a further run, with no atom moved. All the others leave it out. In our tests on six compounds, our DFT code and VASP differed by 0.01 eV per atom on average in the coupling's effect on the formation energy.", "The hull is built from a list of measured and predicted phases of these elements, in the same method. Most of those were relaxed by a learned potential and then loosely by DFT, which in a few left the potential's cell as it was.", "In our tests the cohesive energies of 22 transition metals missed by 0.4 eV per atom on average, and a compound carries its elements' errors in proportion.", "The states at the Fermi level are averaged over about 0.1 eV.", "A label such as Pd1 counts that element's sites, in the structure's order.", "The formation energy is relative to fcc Pd (ferromagnetic in r²SCAN, unlike the real metal; the moments lower that metal by about 10 meV per Pd atom), fcc Pt and rhombohedral Sb.", "Our list of phases has no other structure of this formula, so none was compared."], "values": {"formation_energy_eV_per_atom": -0.257, "energy_above_hull_meV_per_atom": 28, "cohesive_energy_eV_per_atom": 4.62, "band_gap_eV": 0.0, "states_at_fermi_level_per_eV_per_atom": 0.63, "unenhanced_sommerfeld_coefficient_mJ_per_K2_per_mol_of_atoms": 1.48, "density_g_per_cm3": 14.54, "volume_Å3_per_atom": 15.82, "magnetic_order": "none", "formation_energy_with_spin_orbit_eV_per_atom": -0.241, "band_gap_with_spin_orbit_eV": 0.0, "states_at_fermi_level_with_spin_orbit_per_eV_per_atom": 0.61, "dimensions_of_bonding": 3, "is_polar": false, "nearest_neighbours_Å": {"Pd–Pd": 2.77, "Pt–Sb": 2.78}, "neighbours": {"Pd1": "4 Pd at 2.77 Å, 4 Pt at 2.81 Å and 4 Sb at 2.87 Å [cuboctahedron]", "Pd2": "4 Pd (2 at 2.77 and 2 at 2.83 Å), 6 Pt (2 at 2.79 and 4 at 2.87 Å) and 2 Sb at 2.81 Å [cuboctahedron]", "Pt": "2 Sb at 2.78 Å, 8 Pd (2 at 2.79, 2 at 2.81 and 4 at 2.87 Å) and 2 Pt at 2.82 Å [cuboctahedron]", "Sb": "4 Pt at 2.78 Å and 8 Pd (4 at 2.81 and 4 at 2.87 Å) [cuboctahedron]"}, "lowest_mixture_of_other_formulas": [{"formula": "Pd20Sb7", "space_group": "R-3", "share_of_atoms": 0.643, "formation_energy_eV_per_atom": -0.439, "structure_is_from": "the Materials Project"}, {"formula": "Pt", "share_of_atoms": 0.262}, {"formula": "PdPt3", "space_group": "Cmmm", "share_of_atoms": 0.095, "formation_energy_eV_per_atom": -0.03, "structure_is_from": "Alexandria"}], "energy_above_that_mixture_meV_per_atom": 28}, "structure": {"cell": {"a": 4.101, "b": 11.552, "c": 4.007}, "sites": [["Pd", "2a", 0, 0, 0], ["Pd", "4j", 0, 0.1659, 0.5], ["Pt", "4i", 0, 0.3335, 0], ["Sb", "2c", 0.5, 0, 0.5]], "relaxed_in": "r²SCAN", "before_relaxation": {"source": "a calculated one from the Alexandria database", "space_group": "Cmmm", "cell": {"a": 4.124, "b": 11.709, "c": 4.032}, "sites": [["Pd", "2a", 0, 0, 0], ["Pd", "4j", 0, 0.1659, 0.5], ["Pt", "4i", 0, 0.3334, 0], ["Sb", "2c", 0.5, 0, 0.5]]}}, "notes_on_the_results": {"notes": ["The relaxed crystal is itself among the listed phases, one from Alexandria.", "No lower state came from starting with parallel or opposed spins."]}, "run_times": {"relaxation_and_ground_state": ["The learned potential PET-MAD, first guess at the structure, which DFT may not use (6 atoms): 10 s on 4 vCPUs (Intel Xeon).", "Our DFT code, r²SCAN single point, 13 runs: from 5 s (6 atoms, 378 k-points, light settings) to 46 s (6 atoms, 324 k-points, spin-polarised, light settings) on 4 vCPUs, summing to 3.4 min.", "Our DFT code, r²SCAN relaxation (6 atoms, 400 k-points, 5 steps): 9 s on 16 vCPUs (Intel Xeon).", "Our DFT code, r²SCAN single point with band energies (6 atoms, 480 k-points, bands at 347 k-points): 12 s on 4 vCPUs (Intel Xeon 6975P-C).", "Our DFT code, r²SCAN single point with density of states (6 atoms, 192 k-points, 1,536-point k-mesh for the density of states): 18 s on 4 vCPUs (Intel Xeon Platinum 8259CL).", "Our DFT code, r²SCAN+SOC single point with density of states (6 atoms, 192 k-points, 1,536-point k-mesh for the density of states): 12 s on 16 vCPUs (AMD EPYC).", "Together these used 22 vCPU-minutes."]}}